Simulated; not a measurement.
{"guest": "Ta", "face": "Pd(100)", "about": "Ta in place of Pd, from the face inwards. That bears on whether it gathers at the face of a growing film of Pd, or is buried in it.", "method": "Plane-wave PAW DFT in VASP 6.6.1, with its usual datasets at 450 eV. rev-vdW-DF2 made the structures, from the proposals of the learned potential PET-MAD. RPBE, BEEF-vdW and r²SCAN+rVV10 are single points on those, with all lengths scaled to each one's own lattice. The face is an ideal one, in a small cell with no other defect, and energies are electronic unless they say otherwise. The slab is Pd48, 9.7 Å thick with its lowest 16 atoms held, in a cell of 0.61 nm² by 23.3 Å. Its k-mesh is 3×3 for structures and 5×5 for energies, which are extrapolated from a Gaussian smearing of 0.2 eV, and have a dipole correction. The slab's runs have no spin, and each state was tested for a magnet from one start in rev-vdW-DF2. Against rev-vdW-DF2's, lengths are +1.8% in RPBE, +1.8% in BEEF-vdW, -0.3% in r²SCAN+rVV10. The guest is counted from solid Ta, and the atom that it replaces from solid Pd.", "search": "One Pd atom was replaced in each of 3 of its planes. At each site, PET-MAD relaxed 32 starts up to 1.5 Å off the site, and DFT the lowest one or two that stayed within 2.4 Å of it and left the other atoms on theirs. Any structure in which whole planes of the film had slid was set aside, even if lower, since these values are for the unfaulted film. The guest may be lower between the atoms, on top of the face, or where a neighbour has filled the site, none of which is sought here, and nor is any barrier.", "known_errors": ["Our check against measurements, mostly quoted ones, had only lone atoms in pure metals, with no halogen and only two on a lattice site. It added the interstitials' zero-point energies. For the deepest H's energy against the enthalpy of solution in the bulk, in 14 cases (H), rev-vdW-DF2 was off by a mean 0.11 eV (24% of their mean size), and by 21% in the changes between them, which met our mark. The first figure is 42% in RPBE, 52% in BEEF-vdW and 23% in r²SCAN+rVV10. For the face's state against the deepest, beside the enthalpy of segregation, in 15 cases (C, S, Si and H), rev-vdW-DF2 was off by a mean 0.29 eV (23% of their mean size), and by 56% in the changes between them, which missed our mark. The first figure is 25% in RPBE, 25% in BEEF-vdW and 30% in r²SCAN+rVV10. Those on a lattice site were off by 0.70 eV (50%) and 0.75 eV (79%), against measurements that we had marked beforehand as weak.", "In random samples, the differences between a case's states and tops moved by a mean 0.01 eV (1% of their mean size) and at most 0.10 eV, in 174 cases, with two more k-points each way in rev-vdW-DF2. Lone atoms' formation energies then moved by a mean 0.01 eV (1% of their mean size) and at most 0.14 eV, in 171 cases. The Bader charges' grid wasn't tested.", "Our DFT code, a second code with its own datasets, differed on the energies between states and tops by a mean 0.02 eV (1% of their mean size) and at most 0.14 eV, in 122 cases, and in r²SCAN+rVV10 by a mean 0.02 eV (1% of their mean size) and at most 0.15 eV, in 122 cases. It didn't repeat the formation energies.", "On lattice sites, a larger slab moved those differences in rev-vdW-DF2 by a mean 0.11 eV (13% of their mean size) and at most 0.53 eV, in 18 cases, and the formation energies by a mean 0.09 eV (5% of their mean size) and at most 0.59 eV, in 20 cases.", "Between the atoms, a larger slab moved those differences in rev-vdW-DF2 by a mean 0.08 eV (4% of their mean size) and at most 0.37 eV, in 9 cases, and the formation energies by a mean 0.05 eV (4% of their mean size) and at most 0.20 eV, in 9 cases.", "With three times the starts, on the same potential, 1 of 119 states and 1 of 15 tops were new or over 0.05 eV lower."], "sites": [{"site_under_the_outermost_atoms_Å": 0.0, "the_guest_lies": "in the site", "formation_energy_eV": {"rev-vdW-DF2": -2.04, "RPBE": -1.89, "BEEF-vdW": -1.8, "r²SCAN+rVV10": -2.1, "range": "0.30 eV, 15% of their mean size", "signs": "agree"}, "energy_over_that_at_3.9_Å_eV": {"rev-vdW-DF2": 1.1, "RPBE": 1.12, "BEEF-vdW": 1.14, "r²SCAN+rVV10": 1.13, "range": "0.04 eV, 4% of their mean size", "signs": "agree"}, "in_rev-vdW-DF2": {"move_off_the_site_Å": 0.18, "height_over_the_clean_face's_outermost_atoms_Å": -0.18, "nearest_neighbours_Å": {"Pd": [2.61, 2.61, 2.61, 2.61, 2.62, 2.62, 2.62, 2.62]}, "bader_charge_e": 1.42, "largest_move_of_a_film_atom_Å": 0.19, "it_and_its_neighbours_Å": "Ta 0.00 0.00 -0.18; Pd 1.95 0.00 -1.92; Pd -1.95 0.00 -1.92; Pd 0.00 -1.95 -1.92; Pd 0.00 1.95 -1.92; Pd 1.84 -1.84 0.10; Pd -1.84 1.84 0.10; Pd 1.84 1.84 0.10; Pd -1.84 -1.84 0.10"}}, {"site_under_the_outermost_atoms_Å": 1.9, "the_guest_lies": "in the site", "formation_energy_eV": {"rev-vdW-DF2": -3.37, "RPBE": -3.23, "BEEF-vdW": -3.11, "r²SCAN+rVV10": -3.46, "range": "0.35 eV, 11% of their mean size", "signs": "agree"}, "energy_over_that_at_3.9_Å_eV": {"rev-vdW-DF2": -0.22, "RPBE": -0.22, "BEEF-vdW": -0.18, "r²SCAN+rVV10": -0.22, "range": "0.04 eV, 19% of their mean size", "signs": "agree"}, "in_rev-vdW-DF2": {"move_off_the_site_Å": 0.08, "height_over_the_clean_face's_outermost_atoms_Å": -1.85, "nearest_neighbours_Å": {"Pd": [2.69, 2.69, 2.69, 2.69, 2.73, 2.73, 2.73, 2.73, 2.77, 2.77, 2.77, 2.77]}, "bader_charge_e": 1.58, "largest_move_of_a_film_atom_Å": 0.05, "it_and_its_neighbours_Å": "Ta 0.00 0.00 -1.85; Pd 0.00 -1.93 0.02; Pd 0.00 1.93 0.03; Pd 1.93 0.00 0.03; Pd -1.93 0.00 0.03; Pd -1.93 1.93 -1.91; Pd 1.93 1.93 -1.91; Pd 1.93 -1.93 -1.91; Pd -1.93 -1.93 -1.91; Pd 1.92 0.00 -3.85; Pd 0.00 -1.92 -3.85; Pd 0.00 1.92 -3.85; Pd -1.92 0.00 -3.85"}}, {"site_under_the_outermost_atoms_Å": 3.9, "the_guest_lies": "in the site", "formation_energy_eV": {"rev-vdW-DF2": -3.15, "RPBE": -3.01, "BEEF-vdW": -2.94, "r²SCAN+rVV10": -3.23, "range": "0.29 eV, 9% of their mean size", "signs": "agree"}, "in_rev-vdW-DF2": {"move_off_the_site_Å": 0.02, "height_over_the_clean_face's_outermost_atoms_Å": -3.86, "nearest_neighbours_Å": {"Pd": [2.72, 2.72, 2.72, 2.72, 2.73, 2.73, 2.73, 2.73, 2.75, 2.75, 2.75, 2.75]}, "bader_charge_e": 1.55, "largest_move_of_a_film_atom_Å": 0.04, "it_and_its_neighbours_Å": "Ta 0.00 0.00 -3.86; Pd -1.93 -1.93 -3.87; Pd 1.93 -1.93 -3.87; Pd -1.93 1.93 -3.87; Pd 1.93 1.93 -3.87; Pd 0.00 -1.93 -1.93; Pd 0.00 1.93 -1.93; Pd -1.93 0.00 -1.93; Pd 1.93 0.00 -1.93; Pd 1.93 0.00 -5.81; Pd 0.00 -1.93 -5.81; Pd -1.93 0.00 -5.81; Pd 0.00 1.93 -5.81"}}], "run_times": ["rev-vdW-DF2 single points on a crystal at several volumes in VASP, 2 runs (1 atoms): 374 to 398 s each on 16 vCPUs (AMD EPYC).", "RPBE single points on a crystal at several volumes in VASP, 2 runs (1 atoms): 25 s each on 16 vCPUs (AMD EPYC).", "BEEF-vdW single points on a crystal at several volumes in VASP, 2 runs (1 atoms): 225 to 386 s each on 16 vCPUs (AMD EPYC, Intel Xeon).", "r²SCAN+rVV10 single points on a crystal at several volumes in VASP, 2 runs (1 atoms): 84 to 97 s each on 16 vCPUs (AMD EPYC).", "a search with the learned potential PET-MAD, 4 runs (48 atoms): 25 to 60 s each on 16 vCPUs (AMD EPYC, Intel Xeon).", "rev-vdW-DF2 relaxation of a slab in VASP, with the learned potential PET-MAD choosing the steps, 5 runs (48 atoms): 476 to 585 s each on 16 vCPUs (AMD EPYC).", "rev-vdW-DF2 single point on a slab in VASP, with Bader's charges by critic2, 4 runs (48 atoms): 542 to 855 s each on 16 vCPUs (AMD EPYC, Intel Xeon).", "RPBE, BEEF-vdW and r²SCAN+rVV10 single points on a slab in VASP, 4 runs (48 atoms): 1,886 to 3,174 s each on 16 vCPUs (AMD EPYC, Intel Xeon).", "rev-vdW-DF2 test for spin in VASP, 4 runs (48 atoms): 1,083 to 2,346 s each on 16 vCPUs (AMD EPYC, Intel Xeon)."]}